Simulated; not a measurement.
{"formula": "CaPd2Ge", "space_group": "Pnma", "property": "Bader charges", "method": {"name": "r²SCAN, with Bader's analysis of the density", "program": "our DFT code", "known_error": "In our tests on over 100 crystals, our DFT code's and VASP's mean charges of an element differed by 0.01 e in the median, and by about 0.3 e at most, in perchlorates, where our DFT code's match a calculation with all the electrons."}, "notes": ["A Bader charge is not an oxidation state: in a salt it's usually smaller, and in an alloy it also counts how the atoms share the space.", "Our own script averages the atoms' charges, and gives any maximum of the density on a bond between two like atoms of a non-metal or metalloid to those atoms.", "Electrons between the atoms, as in an electride, count as an atom's unless the density has a maximum there."], "values": {"mean_charges_e": {"Ca": 1.4, "Pd": -0.66, "Ge": -0.09}, "mean_basin_volumes_Å3": {"Ca": 13.2, "Pd": 21.7, "Ge": 17.2}}, "structure": {"cell": {"a": 7.537, "b": 7.019, "c": 5.576}, "sites": [["Ca", "4c", 0.0247, 0.25, 0.1326], ["Pd", "8d", 0.1693, 0.0539, 0.6009], ["Ge", "4c", 0.3741, 0.25, 0.8674]], "relaxed_in": "r²SCAN", "starting_structure": "a calculated one, made by putting other elements into a structure from the Materials Project or the Crystallography Open Database and relaxing it with the learned potential PET-OMat"}, "ground_state": {"method": "r²SCAN", "program": "our DFT code", "energy_above_hull_meV_per_atom": 0, "magnetic_order": "none"}, "run_times": {"this_property": ["Our DFT code, r²SCAN single point with Bader charges (16 atoms, 300 k-points): 20 s on 16 vCPUs (AMD EPYC)."]}}